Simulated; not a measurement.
{"material": "PdSn with Fe on 6 of 12 Pd sites", "family": "alloyed compounds of solder joints and wire bonds", "design": {"compound": "PdSn", "pad_additive": "Fe", "pad_percent": 50, "solder_additive": "none", "solder_percent": 50}, "formula": "PdFeSn2", "started_from": "a measured structure of the plain compound (Wyckoff, Crystal Structures, volume 1, 1963; Crystallography Open Database 9008938)", "space_group_of_that_start": "Pnma", "method": "r²SCAN, at 0 K, with the cell and atoms relaxed and without spin–orbit coupling", "check_against_measurements": {"summary": "For plain compounds the change of volume passed its check against diffraction, where differences between two missed by 1.6 percentage points (root mean square, 106 crystals), or 2.1 for those of Fe and Co (19). So did an additive's effect on it in alloys without Fe or Co, missing by 0.8 in 10 series. The heat was compared with calorimetry on 52 crystals, and on 11 additions, whose effects it missed by 3.7 kJ for each mole of atoms, against a bar of 2.5, and the energy above rivals is unchecked.", "properties": {"change of volume": {"bar": "missed, with an error in an additive's effect of 1.01 percentage points in alloys with Fe or Co, the only ones that missed, against a bar of 1 and 1.7 for predicting no change", "least_change_taken_as_resolved": "2.2 percentage points"}, "heat of reaction": {"bar": "missed, with an error in a change of 11 kJ for each mole of atoms, against a bar of 8 and 27 for predicting no change", "least_change_taken_as_resolved": "11.1 kJ/mol of atoms"}}}, "warnings": "The compound is in the lowest of the ordered structures that were tried, which isn't always the one that is known, and it may form only when hot or under pressure. Most measured compounds of Cu, Ni, Fe and Co give out more heat than is calculated, so a positive heat needn't mean that one doesn't form. The rivals are the elements and a list of binary compounds, calculated in the same way, with no solid solutions or ternary compounds. Phonons aren't tested.", "volume_change_on_forming_from_the_solid_elements_percent": -9.21, "heat_of_formation_kJ_per_mole_of_atoms": -14.18, "energy_above_its_rivals_kJ_per_mole_of_atoms": 16.18, "rivals_lowest_mixture_by_shares_of_the_atoms": {"Fe": 0.25, "PdSn2": 0.75}, "largest_move_of_an_atom_on_relaxing_angstrom": 0.11, "largest_strain_of_the_cells_shape_percent": 1.3, "passes_the_test_of_stability": false, "test_of_stability": "On relaxing, no atom moves by over 0.6 Å and the cell's shape strains by at most 12%. The crystal also lies at most 5 kJ for each mole of atoms above its rivals, or, if the compound without additives already lies above its own rivals, at most 5 kJ more than that.", "volume_cubic_angstrom_per_atom": 18.571, "density_g_per_cm3": 8.935, "structure_before_relaxing": {"cell_angstrom": [[3.8135, 0.0, 0.0], [0.0, 6.2277, 0.0], [0.0, 0.0, 6.0405]], "symbols": ["Fe", "Pd", "Pd", "Fe", "Sn", "Sn", "Sn", "Sn"], "fractional_positions": [[0.0, 0.932, 0.007], [0.5, 0.568, 0.993], [0.5, 0.432, 0.493], [0.0, 0.068, 0.507], [0.0, 0.34, 0.182], [0.5, 0.16, 0.818], [0.5, 0.84, 0.318], [0.0, 0.66, 0.682]]}, "structure_after_relaxing": {"cell_angstrom": [[3.8305, 0.0, 0.0], [0.0, 6.2636, 0.0], [0.0, 0.0, 6.1921]], "symbols": ["Fe", "Pd", "Pd", "Fe", "Sn", "Sn", "Sn", "Sn"], "fractional_positions": [[0.0, 0.93141, 0.0141], [0.5, 0.57255, 0.98981], [0.5, 0.42745, 0.48981], [-0.0, 0.06859, 0.5141], [-0.0, 0.33508, 0.18528], [0.5, 0.14357, 0.81081], [0.5, 0.85643, 0.31081], [0.0, 0.66492, 0.68528]]}, "additives_sites": "One ordered arrangement, the lowest that the learned potential PET-MAD found on relaxing candidates. It also gave the starting volume.", "moments_from_a_parallel_start_bohr_magnetons": [2.39, -0.03, -0.03, 2.39, -0.05, -0.07, -0.07, -0.05], "unused_percentage": "Where the design's additive is \"none\", nothing is added, and the percentage beside it has no effect.", "run_times": ["search of arrangements with the learned potential PET-MAD (24 atoms): 85 s on 16 vCPUs (AMD EPYC).", "r²SCAN relaxation of the cell, 4 runs (8 atoms): 290 to 756 s each on 16 vCPUs (AMD EPYC)."]}